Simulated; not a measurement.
{"film": "Ru", "face": "Ru(0001)", "precursor": "Ru(CH2CHCH2)2(cod)", "co_reactants": ["HCOOH"], "abbreviations": {"cod": "1,5-cyclooctadiene, C8H12"}, "about": "A calculated cycle of thermal atomic layer deposition (ALD), in growth on one face of the film itself, so it says nothing of nucleation on another material. Its values are calculated, and use a measurement only where they say so. The precursor and the process may never have been tried, and volatility wasn't calculated. * marks an adsorbed species, (g) a gas and (s) a solid. Formulas show which atoms are joined, and no multiple bonds.", "caveat": "In rev-vdW-DF2's tests of this slab with Cl, CO and an adatom, a finer k-mesh than the energies' moved an energy of adsorption by up to 0.01 eV (0.5%), a wider cell (where the site was the same) by 0.01 eV (0.6%), and more held layers by 0.07 eV (3.3%), where the percentages are of those energies' mean size.", "series": ["Thermal ALD on Ru(0001) with HCOOH, in which the metal's precursor changes", "Thermal ALD on Ru(0001) from Ru(CH2CHCH2)2(cod), in which the co-reactant changes", "Thermal ALD from Ru(CH2CHCH2)2(cod) and HCOOH, in which the film or its face changes"], "conditions": "Ru(CH2CHCH2)2(cod) at 10 Pa for 2 s, then HCOOH at 100 Pa for 10 s, each followed by 5 s in vacuum.", "method": {"slab": "The slab was cut from the crystal at rev-vdW-DF2's lattice (a = 2.711, c = 4.276 Å), and is 6.4 Å thick, with its lowest 50% of atoms held.", "dft": "Plane-wave PAW DFT in our DFT code. Each adsorbed fragment and each step was calculated alone on a slab about 11 to 14 Å wide. Learned potentials proposed poses and paths, and rev-vdW-DF2 gave the structures and the adsorbates' harmonic vibrations. r²SCAN+rVV10, optB88-vdW and RPBE are single points on those. optB88-vdW is close kin to rev-vdW-DF2, so their agreement shows little. RPBE has no dispersion, and can leave a molecule unbound on those structures, which acts as a false barrier to its landing, so its kinetics means little for bulky precursors.", "network": "The steps were listed by rule: the loss of each ligand, the scissions of small fragments, chosen transfers of H and of ligands, and the ways to volatile products. A step outside that list may be faster. A metal complex or silane that any of our cycles doses is taken only in the pose in which it lands, even where a step makes it on the face. Some have a form that is lower by 0.2 to about 2 eV, so such a step can be far too slow. A larger ligand breaks down only by the one or two routes that a rough search with the learned potential PET-MAD found easiest, and takes H in one order. That choice matters: for one Ru precursor, adding other cycles' carbon fragments cut the growth 7 to 600 times, and the precursor's own deposition thousands of times.", "rates": "Harmonic transition-state theory, on the adsorbates' own modes less a saddle's lowest, with those under 50 cm⁻¹ raised to that, and ideal gases with their full entropy. There's no tunnelling, and equivalent paths count once. Diffusion and a molecule's landing in its adsorbed state are assumed to have no barrier. An atom joins or leaves a solid, with no barrier, as a bare adatom. On a flat face a lone one usually lies well above the solid, so the last ligand may leave more easily at a real step or island. A metal atom can also do so with one of the face's O, as at a kink, and in a further run with one halogen. Either can give etching, which may or may not be real. Where DFT's layers of a compound film's own elements, or of Al or Zn, gather into islands, atoms also pass straight between those and the solids, which can speed etching as well as growth, though a step's values are a lone adatom's. Other atoms first have to leave theirs.", "simulation": "Our own mean-field rate equations, with 15 sites a nm² and nothing fitted to measurements, ran from the clean face for up to 100 cycles. Residues can go on building up for thousands, so even a growth that isn't marked as still changing may later fall, or stop. By-products never return, one with a metal, Si or B but no C or H leaves no faster than its vapour pressure in that functional allows (where it isn't also a reactant, and the calculated solids and 100 Pa of O2 can make it up; RPBE's is often many powers of ten above the others', and can give false etching), and the face keeps its structure. In a cycle, residues stay on top and block the face, and a solid that their chemical potentials favour is only noted. The precursor was also run by itself, on the steps that all its cycles on this face share, and once more with its metal's carbides, nitrides, oxides and phosphides free to grow and one atomic layer of the film within reach. Any carbon of its own can also become graphite, with no barrier, in a third such run, and in no other. In those three its own O, and its N except on a nitride, are crowded as its other fragments are. No other solid has a surface of its own, so the model can miss the growth of an oxide that ends a real window. The cycles ended sooner only where they repeated exactly, or were very slow to integrate. Any others are marked as still changing if their deposit varied by over 5% plus 0.005 atoms a nm² in the last 30, unless they swing. A swing's mean can depend on the time steps. Bare foreign adatoms that are under 1e-20 a site name no solid, unless the face also holds islands of them, or bare carbon chains.", "crowding": "A fragment's binding weakens as in DFT's layers of it, or of one with the same two or more atoms other than H, and steeply beyond the densest, which a small cell can make too sharp for a large ligand. Any other, and NH3, is raised by the layer's spreading pressure times its van der Waals footprint, and if it's volatile by at most its binding. Any attraction in DFT's layers is left out, unless single atoms gather into islands. A gas with a calculated vapour pressure counts as volatile above 1e-4 Pa, a sharp switch that can itself start or stop the growth. Only this cycle's own layers lend their curves, so another cycle on this face may crowd the same fragment differently. A molecule that may lie on top of the layer takes almost no room, so one that evaporates slowly can pile up past a layer. A metal complex's saddle is raised as its reactants are, and any other by the mean of its two sides. There are no hydrogen bonds between unlike species, so NH3 and H2O are hindered too much. In 5678 of our rev-vdW-DF2 calculations of a fragment or a saddle in a layer of another, made after this rule was chosen, the mean rise was 0.52 eV, and 0.80 eV by this rule, whose mean error was 0.50 eV (77% of the rises' mean size). 40% of those layers were of O, CO, Cl or F, and 75% on pure metals. A full layer can jam, since a step's products need their whole size in it, which can give a false lack of growth. Growth can be very sensitive to those sizes: making one residue 7% smaller cut one cycle's a hundredfold, and giving fragments that differ only in H their own sizes, in place of one, moved some onsets by over 200 K, in several functionals alike. The model also assumes that H crowds only H, that bare metal atoms crowd only each other, that a co-reactant's own O, N, halogen, Si, B, Al or Zn species crowd only each other (but for O beside a halide or oxide precursor), and that all the rest crowd each other. In DFT's layers those groups do crowd each other. The assumption stands in for a real layer's defects and for reactions on top of it, so the groups' amounts can add up to more than a real face holds. One further run has a single group. Where a layer was calculated in two cells, and its lone fragment binds more strongly in the wider one than in the narrower, that gain is left out, as is any smaller repulsion."}, "checks_against_measurements": ["This model missed our pass mark against published processes (70% of each outcome right, and temperatures within 50 K, better than guessing their median and 75% in order). So did an earlier version, whose cases guided its changes. It ran at its own doses, on flat faces, and is fitted to no case, but wasn't built blind to any. Growth counted, self-limited or not, at any temperature that the paper tried, unless one foreign solid stayed favoured. The figures are rev-vdW-DF2's. Its new cases are too few for a pass. Of 6 processes that grew the metal, it grew it in 3, but all of those are just old cases with one more dose. In 6 that grew an oxide or a nitride, it grew no metal, but nothing else either. For 7 precursors, its temperatures of decomposition were a mean 219 K from the published ones (42% of the absolute temperature; +162 K with its sign), or 120 K (23%; +40 K) if their carbon can become graphite, against 85 K for guessing their median. Many of the published ones are only upper bounds, and one is disputed. On the old cases, which are no test of the changes, it grew the metal in 19 of the 24 that did (RPBE in 4, and rev-vdW-DF2 in 2 if every adsorbate crowds every other), and wrongly in 3 of the 11 that didn't. It was off by 78 K (16%; +58 K) in 18 lowest reported temperatures of growth, against 47 K for guessing, and by 267 K (50%; +255 K) in 8 of decomposition, or 126 K (24%; +37 K) with graphite, against 86 K. Temperatures outside 50 to 650 °C count as those ends, and without graphite 9 of the 15 precursors didn't decompose below 650 °C. Most of the processes that grew the metal burn the ligands of Ru, Rh or Ir, and none confirms the model's growth from a chloride, or of a silicide or an aluminide.", "Against the tabulated enthalpies of 26 whole reactions of 12 precursors (halides, carbonyls and RuO₄), for each molecule of precursor, the mean absolute error was 1.57 eV (47% of the mean size) in rev-vdW-DF2, 1.59 (47%) in r²SCAN+rVV10, 1.94 (57%) in optB88-vdW and 1.76 (52%) in RPBE. Every one was too far uphill in every method, so the methods' spread doesn't show this error. VASP repeated three of them in all but RPBE, and was a further 0.05 to 0.36 eV uphill (2% to 13% of the error). In rev-vdW-DF2, 93 differences between them of over 0.3 eV (5.1 on average) were 15% off, and 95% had the right sign. So rev-vdW-DF2 missed our pass mark (0.5 eV and 15%). For 3 that burn two precursors' ligands, the mean absolute error was 5.53 eV (8.9% of the mean size) in rev-vdW-DF2, 4.46 (7.1%) in r²SCAN+rVV10, 5.67 (9.1%) in optB88-vdW and 4.88 (7.8%) in RPBE. So rev-vdW-DF2 missed our pass mark (the same).", "Against 15 barriers of small molecules on Ru, Rh, Ir and NiAl, derived from measurements (three are those of functionals that match molecular beams, one of them RPBE), the mean absolute error was 0.41 eV (46% of the mean size) in rev-vdW-DF2, 0.50 (55%) in r²SCAN+rVV10, 0.35 (39%) in optB88-vdW and 0.16 (18%) in RPBE. On average rev-vdW-DF2 put the 7 from the gas 0.56 eV (77%) too low, the 5 splittings on the surface 0.29 eV (31%) too low and the 3 recombinations 0.28 eV (22%) too high. In rev-vdW-DF2, 29 differences between them of over 0.2 eV (0.87 on average) were 58% off, and 86% had the right sign. So rev-vdW-DF2 missed our pass mark (0.2 eV and 25%, with differences under 50% off and 85% right in sign). RPBE met it. Trends between faces are barely tested. No measured case had a halogen, a precursor or a large ligand, or was on Mo or a silicide.", "Against 9 binding energies of H, O and small molecules on Ru, Rh and Ir, derived from measurements, the mean absolute error was 0.33 eV (29% of the mean size) in rev-vdW-DF2, 0.49 (43%) in r²SCAN+rVV10, 0.33 (29%) in optB88-vdW and 0.29 (25%) in RPBE. In rev-vdW-DF2, all of them were too strong. RPBE's error is mostly that of NH₃ and two alkanes, which it binds too weakly or not at all. In rev-vdW-DF2, 7 differences between them of over 0.2 eV (0.61 on average) were 25% off, and 100% had the right sign. So rev-vdW-DF2 missed our pass mark (0.2 eV and 25%, with differences under 50% off and 85% right in sign). Trends between faces are barely tested. No measured case had a halogen, a precursor or a large ligand, or was on Mo or a compound."], "this_network": {"fragments": 89, "steps": {"with a saddle": 128, "with no saddle on their lowest proposed path": 2, "with an estimated top": 4}, "layers": 13}, "how_steps_are_given": "Each functional's list is the reaction energy and the barrier (electronic, in eV), and log10 of the rate constant per second at 200, 300 and 400 °C. All are for the bare face, and count from reactants that lie apart, so crowding changes them. A rate is the constant times each reactant's coverage, and a landing's is for one site at its dose's pressure. The bonds and the prefactor are rev-vdW-DF2's, and the prefactor goes with the electronic barrier at 300 °C. The lists of fastest steps rank only scissions, chosen transfers and desorption, and not additions or most other reverse steps, which may be faster.", "cycle": {"simulation": "rev-vdW-DF2's at 400 °C", "outcome": "self-limited growth", "its last cycle's balance for each Ru atom, to two figures, without traces but with side reactions, which an endless supply of gas can make huge": "Ru(CH2CHCH2)2(cod)(g) + 3.5e+06 HCOOH(g) → Ru(s) + 3.4e+06 CO2(g) + 150000 CO(g) + 3.4e+06 H2(g) + 150000 H2O(g)", "route": "One closed route along that cycle's net flows, for one unit of Ru. Others run beside it, so its net reaction needn't be the balance.", "net": {"reaction": "Ru(CH2CHCH2)2(cod)(g) + 14 HCOOH(g) → Ru(s) + 28 CO(g) + 25 H2(g)", "electronic energy, and free energy at 200, 300 and 400 °C with each gas at 1 bar, in eV": {"rev-vdW-DF2": [34.9, 3.07, -2.23, -7.57], "r²SCAN+rVV10": [38.19, 6.35, 1.05, -4.28], "optB88-vdW": [32.51, 0.67, -4.62, -9.96], "RPBE": [29.09, -2.75, -8.05, -13.38]}, "agreement": "The functionals disagree on the sign at 300 °C, where they differ by up to 9.10 eV, or 228% of its mean size.", "by_other_methods": {"about": "Enthalpy at 298 K, partly from measurement. The gases and the solid's free atoms are in each method, in Gaussians, with rev-vdW-DF2's vibrations. The atoms condense by their elements' measured enthalpies of sublimation (CRC Handbook, 2000), and a compound forms from its elements in rev-vdW-DF2. It has no spin–orbit coupling, whose lowering of a heavy atom would put deposition further downhill. No rate or simulation uses it. Against the tabulated enthalpies of 12 reductions of gaseous halides and oxides by H₂, the mean absolute error was 0.46 eV (20% of the mean size) in ωB97M-V, 0.55 (23%) in ωB97M(2) and 0.35 (15%) in CCSD(T). So ωB97M-V missed our pass mark (0.5 eV and 15%). On the 26 reactions by which the slabs' methods were checked, the mean absolute error was 0.72 eV (21% of the mean size) in ωB97M-V, 0.85 (25%) in ωB97M(2) and 0.32 (9.4%) in CCSD(T). On the 3 that burn ligands, the mean absolute error was 1.68 eV (2.7% of the mean size) in ωB97M-V, 1.68 (2.7%) in ωB97M(2) and 0.32 (2.1%) in CCSD(T) (on the 1 that gave a value). No scored case had Rh or Ir.", "enthalpy_at_25_°C_eV": {"CCSD(T)": 20.04, "ωB97M-V": 21.66, "ωB97M(2)": 21.51}}}, "doses": [{"dose": "Ru(CH2CHCH2)2(cod)", "sum": "Ru(CH2CHCH2)2(cod)(g) → Ru(s) + 7/2 CCHCHC* + 15/2 H2(g)", "steps": [{"step": "Ru(CH2CHCH2)2(cod)(g) → Ru(CH2CHCH2)2(cod)*", "rev-vdW-DF2": [-1.47, 0.0, 3.7, 3.6, 3.6], "r²SCAN+rVV10": [-1.88, 0.0, 3.7, 3.6, 3.6], "optB88-vdW": [-1.45, 0.0, 3.7, 3.6, 3.6], "RPBE": [0.48, 0.48, -5.5, -4.6, -4.0]}, {"step": "Ru(CH2CHCH2)2(cod)* → Ru(CH2CHCH2)(CH2CCH2)(cod)* + H*", "times": "1/2", "rev-vdW-DF2": [-2.12, 0.35, 11.9, 12.1, 12.3], "r²SCAN+rVV10": [-2.43, 0.32, 12.2, 12.4, 12.5], "optB88-vdW": [-1.65, 0.52, 10.1, 10.6, 11.0], "RPBE": [-0.76, 1.12, 3.8, 5.4, 6.5], "bonds_at_the_saddle": "C–H 1.38 Å", "log10_prefactor": 15.2}, {"step": "Ru(CH2CHCH2)2(cod)* → Ru(CH2CHCH2)(CH2CHCH)(cod)* + H*", "times": "1/2", "rev-vdW-DF2": [-2.58, 0.21, 11.8, 12.0, 12.2], "r²SCAN+rVV10": [-2.92, 0.23, 11.6, 11.8, 12.0], "optB88-vdW": [-2.2, 0.25, 11.3, 11.6, 11.8], "RPBE": [-1.27, 0.24, 11.5, 11.7, 11.9], "bonds_at_the_saddle": "C–H 1.54 Å", "log10_prefactor": 13.8}, {"step": "Ru(CH2CHCH2)(CH2CCH2)(cod)* → Ru(CH2CHCH2)(cod)* + CH2CCH2*", "times": "1/2", "rev-vdW-DF2": [-0.38, 0.45, 7.4, 8.4, 9.1], "r²SCAN+rVV10": [-0.39, 0.52, 6.7, 7.8, 8.6], "optB88-vdW": [-0.46, 0.32, 8.9, 9.6, 10.1], "RPBE": [-0.69, 0.3, 9.0, 9.7, 10.2], "bonds_at_the_saddle": "Ru–C 3.10 Å", "log10_prefactor": 12.4}, {"step": "Ru(CH2CHCH2)(CH2CHCH)(cod)* → Ru(CH2CHCH2)(cod)* + CH2CHCH*", "times": "1/2", "rev-vdW-DF2": [-0.14, 0.71, 6.0, 7.4, 8.3], "r²SCAN+rVV10": [-0.21, 0.73, 5.7, 7.2, 8.2], "optB88-vdW": [-0.05, 0.67, 6.4, 7.7, 8.6], "RPBE": [-0.31, 0.48, 8.5, 9.4, 10.1], "bonds_at_the_saddle": "Ru–C 2.96 Å", "log10_prefactor": 13.6}, {"step": "Ru(CH2CHCH2)(cod)* → Ru(cod)* + CH2CHCH2*", "rev-vdW-DF2": [-0.22, 0.23, 11.2, 11.7, 12.0], "r²SCAN+rVV10": [-0.25, 0.27, 10.8, 11.3, 11.7], "optB88-vdW": [-0.23, 0.16, 12.0, 12.3, 12.5], "RPBE": [-0.41, 0.08, 12.8, 13.0, 13.1], "bonds_at_the_saddle": "Ru–C 3.07 Å", "log10_prefactor": 13.7}, {"step": "Ru(cod)* → Ru(cyclo[CCH2CH2CHCHCH2CH2CH])* + H*", "rev-vdW-DF2": [-0.49, 0.21, 11.7, 11.9, 12.0], "r²SCAN+rVV10": [-0.56, 0.21, 11.7, 11.9, 12.0], "optB88-vdW": [-0.36, 0.32, 10.6, 11.0, 11.2], "RPBE": [-0.09, 0.35, 10.3, 10.7, 11.0], "bonds_at_the_saddle": "C–H 1.53 Å", "log10_prefactor": 13.7}, {"step": "Ru(cyclo[CCH2CH2CHCHCH2CH2CH])* → Ru* + cyclo[CCH2CH2CHCHCH2CH2CH]*", "note": "Its top isn't a converged saddle, but is held where a learned potential's was.", "rev-vdW-DF2": [-0.08, 1.02, 2.7, 4.5, 5.8], "r²SCAN+rVV10": [-0.18, 1.01, 2.8, 4.5, 5.8], "optB88-vdW": [0.08, 1.02, 2.7, 4.5, 5.8], "RPBE": [0.38, 1.38, -1.1, 1.3, 3.1], "log10_prefactor": 13.4}, {"step": "cyclo[CCH2CH2CHCHCH2CH2CH]* → cyclo[CCCH2CH2CHCHCH2CH2]* + H*", "rev-vdW-DF2": [-0.56, 0.07, 13.0, 13.1, 13.1], "r²SCAN+rVV10": [-0.59, 0.08, 13.0, 13.1, 13.1], "optB88-vdW": [-0.55, 0.08, 13.0, 13.1, 13.1], "RPBE": [-0.55, 0.06, 13.0, 13.1, 13.1], "bonds_at_the_saddle": "C–H 1.49 Å", "log10_prefactor": 13.7}, {"step": "cyclo[CCCH2CH2CHCHCH2CH2]* → cyclo[CCCH2CH2CHCHCH2CH]* + H*", "rev-vdW-DF2": [-0.34, 0.29, 11.2, 11.5, 11.8], "r²SCAN+rVV10": [-0.36, 0.3, 11.1, 11.4, 11.7], "optB88-vdW": [-0.2, 0.44, 9.6, 10.2, 10.7], "RPBE": [-0.14, 0.49, 9.1, 9.8, 10.3], "bonds_at_the_saddle": "C–H 1.57 Å", "log10_prefactor": 14.1}, {"step": "cyclo[CCCH2CH2CHCHCH2CH]* → cyclo[CCCH2CH2CCHCH2CH]* + H*", "rev-vdW-DF2": [-0.15, 0.31, 11.0, 11.4, 11.7], "r²SCAN+rVV10": [-0.15, 0.32, 10.8, 11.3, 11.6], "optB88-vdW": [-0.11, 0.34, 10.6, 11.1, 11.4], "RPBE": [-0.08, 0.37, 10.3, 10.9, 11.2], "bonds_at_the_saddle": "C–H 1.64 Å", "log10_prefactor": 14.1}, {"step": "cyclo[CCCH2CH2CCHCH2CH]* → cyclo[CCCH2CH2CCCH2CH]* + H*", "rev-vdW-DF2": [-0.38, 0.26, 11.3, 11.7, 11.9], "r²SCAN+rVV10": [-0.47, 0.22, 11.8, 12.1, 12.3], "optB88-vdW": [-0.32, 0.32, 10.7, 11.2, 11.5], "RPBE": [-0.32, 0.32, 10.8, 11.2, 11.5], "bonds_at_the_saddle": "C–H 1.50 Å", "log10_prefactor": 14.0}, {"step": "cyclo[CCCH2CH2CCCH2CH]* → CCH2CH2CCCH2CHC*", "rev-vdW-DF2": [-0.95, 0.44, 8.4, 9.2, 9.7], "r²SCAN+rVV10": [-1.05, 0.43, 8.5, 9.3, 9.8], "optB88-vdW": [-0.97, 0.46, 8.2, 9.0, 9.6], "RPBE": [-1.09, 0.41, 8.7, 9.4, 9.9], "bonds_at_the_saddle": "C–C 1.92 Å", "log10_prefactor": 13.0}, {"step": "CCH2CH2CCCH2CHC* → CCH2CH2CCCHCHC* + H*", "rev-vdW-DF2": [-0.16, 0.68, 7.8, 8.8, 9.5], "r²SCAN+rVV10": [-0.22, 0.69, 7.8, 8.8, 9.5], "optB88-vdW": [-0.06, 0.84, 6.2, 7.4, 8.4], "RPBE": [-0.02, 0.82, 6.4, 7.6, 8.5], "bonds_at_the_saddle": "C–H 1.55 Å", "log10_prefactor": 14.8}, {"step": "CCH2CH2CCCHCHC* → CCHCH2CCCHCHC* + H*", "rev-vdW-DF2": [-0.14, 0.5, 8.7, 9.5, 10.0], "r²SCAN+rVV10": [-0.2, 0.46, 9.1, 9.8, 10.3], "optB88-vdW": [-0.07, 0.58, 7.8, 8.8, 9.4], "RPBE": [0.02, 0.67, 6.9, 8.0, 8.7], "bonds_at_the_saddle": "C–H 1.56 Å", "log10_prefactor": 13.9}, {"step": "CCHCH2CCCHCHC* → CCH2CHC* + CCHCHC*", "rev-vdW-DF2": [-0.5, 0.86, 4.6, 6.2, 7.2], "r²SCAN+rVV10": [-0.59, 0.9, 4.2, 5.8, 6.9], "optB88-vdW": [-0.45, 0.92, 4.1, 5.7, 6.8], "RPBE": [-0.54, 0.88, 4.4, 6.0, 7.0], "bonds_at_the_saddle": "C–C 1.90 Å", "log10_prefactor": 13.7}, {"step": "CCH2CHC* → CCHCHC* + H*", "rev-vdW-DF2": [-0.41, 0.36, 10.3, 10.8, 11.1], "r²SCAN+rVV10": [-0.47, 0.34, 10.6, 11.0, 11.3], "optB88-vdW": [-0.33, 0.46, 9.3, 9.9, 10.4], "RPBE": [-0.29, 0.48, 9.1, 9.8, 10.3], "bonds_at_the_saddle": "C–H 1.50 Å", "log10_prefactor": 14.0}, {"step": "CH2CHCH2* → CH2CHCH* + H*", "rev-vdW-DF2": [-0.32, 0.31, 10.7, 11.1, 11.4], "r²SCAN+rVV10": [-0.4, 0.27, 11.1, 11.4, 11.7], "optB88-vdW": [-0.25, 0.38, 10.0, 10.5, 10.9], "RPBE": [-0.26, 0.36, 10.2, 10.7, 11.0], "bonds_at_the_saddle": "C–H 1.56 Å", "log10_prefactor": 13.8}, {"step": "CH2CCH2* → CH2CCH* + H*", "times": "1/2", "rev-vdW-DF2": [-0.5, 0.41, 9.6, 10.2, 10.7], "r²SCAN+rVV10": [-0.56, 0.44, 9.4, 10.0, 10.5], "optB88-vdW": [-0.38, 0.46, 9.1, 9.8, 10.3], "RPBE": [-0.44, 0.44, 9.3, 10.0, 10.4], "bonds_at_the_saddle": "C–H 1.62 Å", "log10_prefactor": 13.8}, {"step": "CH2CHCH* → CH2CHC* + H*", "times": "3/2", "rev-vdW-DF2": [-0.35, 0.23, 11.4, 11.7, 11.9], "r²SCAN+rVV10": [-0.4, 0.23, 11.4, 11.7, 12.0], "optB88-vdW": [-0.33, 0.25, 11.2, 11.5, 11.8], "RPBE": [-0.34, 0.23, 11.4, 11.7, 11.9], "bonds_at_the_saddle": "C–H 1.57 Å", "log10_prefactor": 13.8}, {"step": "CH2CCH* → CH2C* + CH*", "times": "1/2", "rev-vdW-DF2": [-0.5, 0.78, 4.8, 6.2, 7.2], "r²SCAN+rVV10": [-0.6, 0.8, 4.5, 6.0, 7.0], "optB88-vdW": [-0.54, 0.76, 5.0, 6.4, 7.4], "RPBE": [-0.48, 0.77, 4.9, 6.3, 7.3], "bonds_at_the_saddle": "C–C 2.04 Å", "log10_prefactor": 13.1}, {"step": "CH2CHC* → CHCHC* + H*", "times": "3/2", "rev-vdW-DF2": [-0.23, 0.33, 10.7, 11.1, 11.4], "r²SCAN+rVV10": [-0.26, 0.33, 10.7, 11.1, 11.4], "optB88-vdW": [-0.18, 0.38, 10.1, 10.7, 11.0], "RPBE": [-0.17, 0.38, 10.1, 10.7, 11.1], "bonds_at_the_saddle": "C–H 1.59 Å", "log10_prefactor": 14.0}, {"step": "CH2C* → CHC* + H*", "times": "1/2", "rev-vdW-DF2": [-0.1, 0.81, 6.2, 7.5, 8.4], "r²SCAN+rVV10": [-0.18, 0.77, 6.6, 7.8, 8.7], "optB88-vdW": [0.03, 0.94, 4.8, 6.3, 7.4], "RPBE": [0.05, 0.93, 4.9, 6.4, 7.4], "bonds_at_the_saddle": "C–H 1.48 Å", "log10_prefactor": 14.6}, {"step": "CHC* → CH* + C*", "times": "1/2", "rev-vdW-DF2": [-0.3, 1.04, 2.1, 3.9, 5.3], "r²SCAN+rVV10": [-0.41, 1.07, 1.8, 3.7, 5.1], "optB88-vdW": [-0.32, 1.03, 2.2, 4.0, 5.4], "RPBE": [-0.26, 1.05, 2.0, 3.9, 5.2], "bonds_at_the_saddle": "C–C 2.12 Å", "log10_prefactor": 13.1}, {"step": "CH* → C* + H*", "rev-vdW-DF2": [0.05, 0.84, 5.2, 6.6, 7.6], "r²SCAN+rVV10": [-0.04, 0.82, 5.4, 6.8, 7.8], "optB88-vdW": [0.11, 0.9, 4.6, 6.1, 7.2], "RPBE": [0.12, 0.9, 4.7, 6.2, 7.2], "bonds_at_the_saddle": "C–H 1.62 Å", "log10_prefactor": 14.1}, {"step": "CHCHC* + C* → CCHCHC*", "times": "3/2", "rev-vdW-DF2": [-0.28, 1.02, 2.0, 3.9, 5.3], "r²SCAN+rVV10": [-0.14, 1.16, 0.5, 2.7, 4.2], "optB88-vdW": [-0.3, 1.04, 1.8, 3.8, 5.1], "RPBE": [-0.34, 1.01, 2.1, 4.0, 5.4], "bonds_at_the_saddle": "C–C 2.00 Å", "log10_prefactor": 12.9}, {"step": "2 H* → H2*, with no saddle by assumption", "times": "15/2", "note": "Many starts of H2* fell apart as they relaxed on the learned potential PET-MAD, so the simulation lets it split and rejoin with no saddle, beside any path that has one. DFT didn't test that.", "reaction_energy_eV": {"rev-vdW-DF2": 0.71, "r²SCAN+rVV10": 0.77, "optB88-vdW": 0.67, "RPBE": 0.66}}, {"step": "H2* → H2(g)", "times": "15/2", "rev-vdW-DF2": [0.52, 0.52, 9.1, 9.9, 10.5], "r²SCAN+rVV10": [0.69, 0.69, 7.3, 8.5, 9.3], "optB88-vdW": [0.44, 0.44, 9.9, 10.6, 11.1], "RPBE": [0.28, 0.28, 11.6, 12.0, 12.3], "log10_prefactor": 14.5}, {"step": "Ru* → Ru(s)", "reaction_energy_eV": {"rev-vdW-DF2": -1.34, "r²SCAN+rVV10": -1.37, "optB88-vdW": -1.26, "RPBE": -1.24}}]}, {"dose": "HCOOH", "sum": "7/2 CCHCHC* + 14 HCOOH(g) → 28 CO(g) + 35/2 H2(g)", "steps": [{"step": "CCHCHC* → CHCHC* + C*", "times": "7/2", "rev-vdW-DF2": [0.28, 1.3, -0.4, 1.9, 3.6], "r²SCAN+rVV10": [0.14, 1.3, -0.4, 2.0, 3.6], "optB88-vdW": [0.3, 1.33, -0.7, 1.7, 3.4], "RPBE": [0.34, 1.35, -1.0, 1.5, 3.2], "bonds_at_the_saddle": "C–C 2.00 Å", "log10_prefactor": 13.4}, {"step": "HCOOH(g) → HCOOH*", "times": "14", "rev-vdW-DF2": [-0.84, 0.0, 5.1, 5.0, 5.0], "r²SCAN+rVV10": [-1.02, 0.0, 5.1, 5.0, 5.0], "optB88-vdW": [-0.86, 0.0, 5.1, 5.0, 5.0], "RPBE": [-0.19, 0.0, 3.1, 2.9, 2.8]}, {"step": "CHCHC* → CHC* + CH*", "times": "7/2", "rev-vdW-DF2": [-0.29, 0.89, 4.6, 6.2, 7.3], "r²SCAN+rVV10": [-0.38, 0.91, 4.4, 6.0, 7.2], "optB88-vdW": [-0.24, 0.96, 3.9, 5.6, 6.8], "RPBE": [-0.25, 0.94, 4.1, 5.8, 6.9], "bonds_at_the_saddle": "C–C 1.89 Å", "log10_prefactor": 14.0}, {"step": "HCOOH* → COOH* + H*", "times": "14", "rev-vdW-DF2": [-0.73, 0.22, 10.9, 11.1, 11.2], "r²SCAN+rVV10": [-0.86, 0.06, 12.6, 12.6, 12.5], "optB88-vdW": [-0.64, 0.34, 9.6, 10.1, 10.4], "RPBE": [-0.55, 0.55, 7.4, 8.3, 8.8], "bonds_at_the_saddle": "C–H 1.35 Å", "log10_prefactor": 13.1}, {"step": "COOH* → CO* + OH*", "times": "14", "rev-vdW-DF2": [-0.81, 0.45, 9.2, 10.0, 10.6], "r²SCAN+rVV10": [-0.89, 0.49, 8.8, 9.7, 10.3], "optB88-vdW": [-0.85, 0.4, 9.7, 10.4, 10.9], "RPBE": [-0.79, 0.43, 9.4, 10.2, 10.7], "bonds_at_the_saddle": "C–O 1.69 Å", "log10_prefactor": 14.0}, {"step": "CO* → CO(g)", "times": "28", "rev-vdW-DF2": [2.03, 2.03, -5.3, -1.7, 0.8], "r²SCAN+rVV10": [2.22, 2.22, -7.3, -3.4, -0.6], "optB88-vdW": [1.99, 1.99, -4.8, -1.3, 1.1], "RPBE": [1.65, 1.65, -1.2, 1.7, 3.7], "log10_prefactor": 16.2}, {"step": "CH* → C* + H*", "times": "21/2", "values": "as above"}, {"step": "OH* + C* → COH*", "times": "14", "rev-vdW-DF2": [0.27, 1.41, -2.0, 0.6, 2.5], "r²SCAN+rVV10": [0.45, 1.58, -3.8, -0.8, 1.2], "optB88-vdW": [0.27, 1.4, -1.9, 0.7, 2.5], "RPBE": [0.01, 1.25, -0.2, 2.1, 3.7], "bonds_at_the_saddle": "C–O 2.02 Å", "log10_prefactor": 13.0}, {"step": "COH* → CO* + H*", "times": "14", "rev-vdW-DF2": [-0.74, 1.0, 3.8, 5.4, 6.5], "r²SCAN+rVV10": [-0.82, 1.03, 3.5, 5.1, 6.2], "optB88-vdW": [-0.79, 1.05, 3.3, 4.9, 6.1], "RPBE": [-0.88, 1.12, 2.5, 4.3, 5.5], "bonds_at_the_saddle": "O–H 1.31 Å", "log10_prefactor": 14.2}, {"step": "CHC* + H* → C2H2*", "times": "7/2", "rev-vdW-DF2": [0.07, 0.75, 5.4, 6.8, 7.8], "r²SCAN+rVV10": [0.15, 0.8, 4.9, 6.4, 7.5], "optB88-vdW": [0.02, 0.75, 5.4, 6.9, 7.8], "RPBE": [0.01, 0.74, 5.5, 6.9, 7.9], "bonds_at_the_saddle": "C–H 1.59 Å", "log10_prefactor": 13.4}, {"step": "C2H2* → 2 CH*", "times": "7/2", "rev-vdW-DF2": [-0.42, 0.8, 4.8, 6.2, 7.2], "r²SCAN+rVV10": [-0.53, 0.82, 4.5, 6.0, 7.0], "optB88-vdW": [-0.45, 0.78, 5.0, 6.3, 7.3], "RPBE": [-0.38, 0.79, 4.9, 6.3, 7.3], "bonds_at_the_saddle": "C–C 2.09 Å", "log10_prefactor": 13.2}, {"step": "2 H* → H2*", "times": "35/2", "rev-vdW-DF2": [0.71, 0.75, 5.9, 7.5, 8.5], "r²SCAN+rVV10": [0.77, 0.79, 5.4, 7.0, 8.2], "optB88-vdW": [0.67, 0.72, 6.4, 7.9, 8.9], "RPBE": [0.66, 0.7, 6.5, 7.9, 9.0], "bonds_at_the_saddle": "H–H 1.18 Å", "log10_prefactor": 14.1}, {"step": "H2* → H2(g)", "times": "35/2", "values": "as above"}]}]}, "competing_reactions": {"fastest_steps_of_each_reactant_and_ligand": {"Ru(CH2CHCH2)2(cod)*": [{"step": "Ru(CH2CHCH2)2(cod)* → Ru(CH2CHCH2)(CH2CCH2)(cod)* + H*", "values": "as above"}, {"step": "Ru(CH2CHCH2)2(cod)* → Ru(CH2CHCH2)(CH2CHCH)(cod)* + H*", "values": "as above"}, {"step": "Ru(CH2CHCH2)2(cod)* → Ru(CH2CHCH2)(cod)* + CH2CHCH2*", "note": "Its top isn't a converged saddle, but is held where a learned potential's was.", "rev-vdW-DF2": [-2.39, 0.43, 9.5, 10.2, 10.7], "r²SCAN+rVV10": [-2.73, 0.46, 9.3, 10.0, 10.5], "optB88-vdW": [-2.0, 0.44, 9.5, 10.2, 10.7], "RPBE": [-1.31, 0.44, 9.5, 10.2, 10.7], "log10_prefactor": 14.0}, {"step": "Ru(CH2CHCH2)2(cod)* → Ru(CH2CHCH2)2(cod)(g)", "rev-vdW-DF2": [1.47, 1.47, 1.4, 4.2, 6.1], "r²SCAN+rVV10": [1.88, 1.88, -3.0, 0.6, 3.0], "optB88-vdW": [1.45, 1.45, 1.6, 4.3, 6.2], "RPBE": [-0.48, 0.0, 13.0, 13.1, 13.1], "log10_prefactor": 17.1}], "HCOOH*": [{"step": "HCOOH* → HCOO* + H*", "rev-vdW-DF2": [-1.07, 0.31, 11.7, 12.0, 12.2], "r²SCAN+rVV10": [-1.23, 0.32, 11.6, 11.9, 12.1], "optB88-vdW": [-1.06, 0.33, 11.6, 11.9, 12.1], "RPBE": [-0.86, 0.39, 10.9, 11.4, 11.7], "bonds_at_the_saddle": "O–H 1.45 Å", "log10_prefactor": 14.7}, {"step": "HCOOH* → COOH* + H*", "values": "as above"}, {"step": "HCOOH* → HCO* + OH*", "rev-vdW-DF2": [-0.51, 0.26, 9.7, 10.1, 10.4], "r²SCAN+rVV10": [-0.65, 0.23, 10.1, 10.4, 10.7], "optB88-vdW": [-0.46, 0.25, 9.8, 10.2, 10.5], "RPBE": [-0.05, 0.57, 6.5, 7.4, 8.1], "bonds_at_the_saddle": "C–O 1.95 Å", "log10_prefactor": 12.4}, {"step": "HCOOH* → HCOOH(g)", "rev-vdW-DF2": [0.84, 0.84, 8.0, 9.4, 10.4], "r²SCAN+rVV10": [1.02, 1.02, 6.1, 7.8, 9.0], "optB88-vdW": [0.86, 0.86, 7.7, 9.2, 10.2], "RPBE": [0.19, 0.19, 13.0, 13.1, 13.1], "log10_prefactor": 16.8}], "CH2CHCH2*": [{"step": "CH2CHCH2* → CH2CHCH* + H*", "values": "as above"}, {"step": "CH2CHCH2* → CH2CCH2* + H*", "rev-vdW-DF2": [-0.11, 0.4, 9.6, 10.3, 10.7], "r²SCAN+rVV10": [-0.1, 0.45, 9.2, 9.9, 10.4], "optB88-vdW": [-0.12, 0.36, 10.1, 10.7, 11.1], "RPBE": [-0.14, 0.32, 10.5, 11.0, 11.3], "bonds_at_the_saddle": "C–H 1.62 Å", "log10_prefactor": 13.8}], "cod*": [{"step": "cod* → cyclo[CCH2CH2CHCHCH2CH2CH]* + H*", "rev-vdW-DF2": [-0.43, 0.15, 12.5, 12.6, 12.7], "r²SCAN+rVV10": [-0.47, 0.15, 12.5, 12.6, 12.7], "optB88-vdW": [-0.38, 0.2, 12.0, 12.2, 12.4], "RPBE": [-0.34, 0.22, 11.8, 12.0, 12.2], "bonds_at_the_saddle": "C–H 1.54 Å", "log10_prefactor": 14.0}, {"step": "cod* → cod(g)", "rev-vdW-DF2": [2.36, 2.36, -7.3, -2.7, 0.5], "r²SCAN+rVV10": [2.85, 2.85, -12.5, -7.0, -3.1], "optB88-vdW": [2.04, 2.04, -3.9, 0.2, 3.0], "RPBE": [0.11, 0.11, 13.0, 13.1, 13.1], "log10_prefactor": 18.1}]}, "the_precursor_alone": {"about": "One dose and purge of the precursor on the clean face at 400 °C, in rev-vdW-DF2's simulation.", "gases_given_off_less_taken_up_per_nm2": {"H2(g)": 9.4, "Ru(CH2CHCH2)2(cod)(g)": -1.2}, "left_on_each_nm2": {"CCHCHC*": 4.4}, "one_of_its_routes": "Ru(CH2CHCH2)2(cod)(g) → Ru(s) + 7/2 CCHCHC* + 15/2 H2(g)", "steps": [{"step": "Ru(CH2CHCH2)2(cod)(g) → Ru(CH2CHCH2)2(cod)*", "values": "as above"}, {"step": "Ru(CH2CHCH2)2(cod)* → Ru(CH2CHCH2)(CH2CCH2)(cod)* + H*", "times": "1/2", "values": "as above"}, {"step": "Ru(CH2CHCH2)2(cod)* → Ru(CH2CHCH2)(CH2CHCH)(cod)* + H*", "times": "1/2", "values": "as above"}, {"step": "Ru(CH2CHCH2)(CH2CCH2)(cod)* → Ru(CH2CHCH2)(cod)* + CH2CCH2*", "times": "1/2", "values": "as above"}, {"step": "Ru(CH2CHCH2)(CH2CHCH)(cod)* → Ru(CH2CHCH2)(cod)* + CH2CHCH*", "times": "1/2", "values": "as above"}, {"step": "Ru(CH2CHCH2)(cod)* → Ru(cod)* + CH2CHCH2*", "values": "as above"}, {"step": "Ru(cod)* → Ru(cyclo[CCH2CH2CHCHCH2CH2CH])* + H*", "values": "as above"}, {"step": "Ru(cyclo[CCH2CH2CHCHCH2CH2CH])* → Ru* + cyclo[CCH2CH2CHCHCH2CH2CH]*", "values": "as above"}, {"step": "cyclo[CCH2CH2CHCHCH2CH2CH]* → cyclo[CCCH2CH2CHCHCH2CH2]* + H*", "values": "as above"}, {"step": "cyclo[CCCH2CH2CHCHCH2CH2]* → cyclo[CCCH2CH2CHCHCH2CH]* + H*", "values": "as above"}, {"step": "cyclo[CCCH2CH2CHCHCH2CH]* → cyclo[CCCH2CH2CCHCH2CH]* + H*", "values": "as above"}, {"step": "cyclo[CCCH2CH2CCHCH2CH]* → cyclo[CCCH2CH2CCCH2CH]* + H*", "values": "as above"}, {"step": "cyclo[CCCH2CH2CCCH2CH]* → CCH2CH2CCCH2CHC*", "values": "as above"}, {"step": "CCH2CH2CCCH2CHC* → CCH2CH2CCCHCHC* + H*", "values": "as above"}, {"step": "CCH2CH2CCCHCHC* → CCHCH2CCCHCHC* + H*", "values": "as above"}, {"step": "CCHCH2CCCHCHC* → CCH2CHC* + CCHCHC*", "values": "as above"}, {"step": "CCH2CHC* → CCHCHC* + H*", "values": "as above"}, {"step": "CH2CHCH2* → CH2CHCH* + H*", "values": "as above"}, {"step": "CH2CCH2* → CH2CCH* + H*", "times": "1/2", "values": "as above"}, {"step": "CH2CHCH* → CH2CHC* + H*", "times": "3/2", "values": "as above"}, {"step": "CH2CCH* → CH2C* + CH*", "times": "1/2", "values": "as above"}, {"step": "CH2CHC* → CHCHC* + H*", "times": "3/2", "values": "as above"}, {"step": "CH2C* → CHC* + H*", "times": "1/2", "values": "as above"}, {"step": "CHC* → CH* + C*", "times": "1/2", "values": "as above"}, {"step": "CH* → C* + H*", "values": "as above"}, {"step": "CHCHC* + C* → CCHCHC*", "times": "3/2", "values": "as above"}, {"step": "2 H* → H2*, with no saddle by assumption", "times": "15/2", "values": "as above"}, {"step": "H2* → H2(g)", "times": "15/2", "values": "as above"}, {"step": "Ru* → Ru(s)", "values": "as above"}]}, "by_thermodynamics": {"about": "Each reactant's most favourable overall reaction by itself or with the film, whatever its rate, among the calculated solids and this network's gases, by rev-vdW-DF2's free energy at 300 °C.", "Ru(CH2CHCH2)2(cod)": {"reaction": "Ru(CH2CHCH2)2(cod)(g) → Ru(s) + 17/2 C(s) + 11/2 CH4(g)", "electronic energy, and free energy at 200, 300 and 400 °C with each gas at 1 bar, in eV": {"rev-vdW-DF2": [-6.22, -9.61, -10.24, -10.86], "r²SCAN+rVV10": [-6.38, -9.77, -10.4, -11.01], "optB88-vdW": [-6.31, -9.7, -10.33, -10.94], "RPBE": [-6.24, -9.63, -10.26, -10.87]}, "agreement": "The functionals agree on the sign at 300 °C, where they differ by up to 0.16 eV, or 2% of its mean size."}, "HCOOH": {"reaction": "HCOOH(g) → 3/4 CO2(g) + 1/4 CH4(g) + 1/2 H2O(g)", "electronic energy, and free energy at 200, 300 and 400 °C with each gas at 1 bar, in eV": {"rev-vdW-DF2": [-0.48, -0.78, -0.84, -0.9], "r²SCAN+rVV10": [-0.51, -0.81, -0.87, -0.93], "optB88-vdW": [-0.5, -0.8, -0.86, -0.92], "RPBE": [-0.62, -0.92, -0.98, -1.04]}, "agreement": "The functionals agree on the sign at 300 °C, where they differ by up to 0.14 eV, or 16% of its mean size."}}, "decomposition_in_the_gas": {"method": "Single points in Gaussian bases in our DFT code, on PBE0-D3(BJ) structures, for the single steps that a search with the learned potential OrbMol-v2 found likeliest. Saddles have transition-state theory's rates, and bonds that break without one a ceiling, from rejoining at every collision. The rates are for 10 Pa of the vapour in 100 Pa of N2, and are forward ones alone, so less is lost where the products rejoin. Surfaces, chains and routes of several steps aren't counted, and can be far faster. Against 5 measured rates of silanes' and aluminium alkyls' eliminations at high pressure, the rates were off by a mean factor of 18.1 in ωB97M-V, 19.8 in PBE0-D3(BJ) and 86.0 in r²SCAN-D4. As free-energy barriers, in ωB97M-V, 8 differences between them of over 0.2 eV (0.68 on average) were 29% off, and 100% had the right sign. So ωB97M-V missed our pass mark (tenfold, with differences under 50% off and 85% right in sign). No transition metal's rate was checked, nor the slowing at low pressure. These rates aren't in the simulation.", "Ru(CH2CHCH2)2(cod)": {"fastest_at_400_°C": "Ru(CH2CHCH2)2(cod) → Ru(CH2CHCH2)2 + cod", "doubts": ["A cyclic diene can pass its hydrogens to the metal and on to another ligand, or lose them as H2, in several steps, which the total lacks.", "Some of these results are doubtful; see the notes after them."], "log10 of a ceiling on the calculated channels' forward rate per second at 200, 300 and 400 °C": {"ωB97M-V": [-3.5, 0.9, 3.9], "PBE0-D3(BJ)": [-3.3, 1.1, 4.2], "r²SCAN-D4": [-2.5, 1.7, 4.6], "ωB97M(2)": [-7.9, -2.9, 0.6], "CCSD(T)": [-6.0, -1.3, 2.0]}, "notes_on_the_results": {"doubts": ["ωB97M-V's energy of Ru(CH2CHCH2)2(cod) → Ru(CH2CHCH2)2 + cod is 29 kJ/mol below CCSD(T)'s 273 (both electronic), so the main value is unsure.", "The energy of Ru(CH2CHCH2)2(cod) → Ru(CH2CHCH2)2 + cod by ωB97M(2) lies 37 kJ/mol outside the other functionals' 244 to 254 (all electronic). Either side may be wrong."]}}, "HCOOH": {"fastest_at_400_°C": "HCOOH → H2O + CO", "log10 of the calculated channels' forward rate per second at 200, 300 and 400 °C": {"ωB97M-V": [-18.4, -13.1, -9.4], "PBE0-D3(BJ)": [-18.0, -12.8, -9.1], "r²SCAN-D4": [-16.7, -11.7, -8.2], "ωB97M(2)": [-18.3, -13.0, -9.3], "CCSD(T)": [-18.4, -13.1, -9.3]}}}}, "simulated_growth": {"about": "Simulated every 25 °C. Growth is the metal's atoms a nm² in the last cycle, and counts from 0.15. It's unlimited, as in chemical vapour deposition, if it's over 30 or if a dose of the precursor by itself still deposits over a quarter as much after 200 to 1,900 s of it, on the shared steps, which lack any traps or routes that this cycle's add. That deposit may then still be changing, by tenfold or more. What one reactant deposits otherwise is named at about that share, and etching is a net loss of the metal. Such rates assume an endless supply of gas. Self-limited growth needn't be saturated, since the cycle may clear the residues that stop a reactant by itself. A window is where growth is self-limited, the metal's share of the deposit is within 9 at.% of the film's, the precursor doesn't go on depositing with its residues, and no foreign solid is named. One is named only if it's favoured at the end of every dose (in unlimited growth, of the precursor's), among the elements and the incomplete set of compounds, nearly all binary, that were calculated. The face also has to hold over one atom a nm² of each of its foreign elements, even if only in whole ligands, so a solid may be favoured within a window too. Of several, the one that gains most for each of its atoms is named, though another may be more stable. All four functionals put every checked deposition from a halide, a carbonyl or RuO4 too far uphill, by about half of its enthalpy's mean size, so a lack of growth, or etching, may be false even where they agree.", "doubt": "The precursor's carbon has no sink in the model's main runs, so any that stays shuts the face, and limits the growth by assumption. A lack of deposition by the precursor alone, or a window's upper end, is therefore no sign that it's stable. In the other limit, if its carbon can also become graphite with no barrier, which may be too easy, the precursor alone first goes on depositing at 350 °C in rev-vdW-DF2. Only bare C atoms and chains become graphite, so any other fragments can jam the face, and delay that by over 100 K. Whether rev-vdW-DF2 has a window rests on which adsorbates are assumed to crowd each other.", "rev-vdW-DF2": {"outcomes": {"50 to 350 °C": "no growth of Ru, with solid C favoured", "375 °C": "self-limited growth, with solid C favoured", "400 to 650 °C": "self-limited growth"}, "°C": [100, 150, 200, 250, 300, 350, 400], "Ru in a cycle": [0, 0, 0, 0, 0, 0.15, 1.2], "Ru from the precursor alone, with no sink for its carbon": [0, 0, 0, 0, 0, 0, 0], "Ru from the precursor alone, if its residues can form solids, and its carbon graphite, with no barrier": [0.02, 0, 0, 0, 0, 2.2, 2.2], "C left in broken ligands by its first dose": [15, 17, 17, 18, 18, 18, 18], "at_350_°C_where_the_cycles_give_no_growth": {"left_on_each_nm2": {"O*": 6.9, "CCHCHC*": 3.7, "C*": 0.62}, "most_limiting_step": "CO* → CO(g), in the dose and purge of HCOOH. Its barrier on the bare face is 2.03 eV. Made ten times faster both ways, it raises the growth a few cycles later from 0.15 to 0.49, the most of 49 tried that pile up no residue. Over the last 20 of 200 more cycles the mean growth is 0.49 with that haste, and 0.15 without."}}, "r²SCAN+rVV10": {"outcomes": {"50 to 350 °C": "no growth of Ru, with solid C favoured", "375 to 425 °C": "self-limited growth, with solid C favoured", "450 to 650 °C": "self-limited growth"}, "°C": [100, 150, 200, 250, 300, 350, 400], "Ru in a cycle": [0, 0, 0, 0, 0, 0, 0.3], "Ru from the precursor alone, with no sink for its carbon": [0, 0, 0, 0, 0, 0, 0], "Ru from the precursor alone, if its residues can form solids, and its carbon graphite, with no barrier": [0.0094, 0, 0, 0, 0, 0, 2.2], "C left in broken ligands by its first dose": [15, 17, 17, 17, 18, 18, 18], "at_350_°C_where_the_cycles_give_no_growth": {"left_on_each_nm2": {"O*": 14, "CCHCHC*": 4.4}, "most_limiting_step": "CCHCHC* → CHCHC* + C*, in the dose and purge of HCOOH. Its barrier on the bare face is 1.30 eV. Made ten times faster both ways, it raises the growth a few cycles later from 0.0016 to 0.11, the most of 48 tried that pile up no residue. Over the last 20 of 200 more cycles the mean growth is 0.11 with that haste, and 0.0016 without."}}, "optB88-vdW": {"outcomes": {"50 to 325 °C": "no growth of Ru, with solid C favoured", "350 to 375 °C": "self-limited growth, with solid C favoured", "400 to 650 °C": "self-limited growth"}, "°C": [100, 150, 200, 250, 300, 350, 400], "Ru in a cycle": [0, 0, 0, 0, 0, 0.17, 1.2], "Ru from the precursor alone, with no sink for its carbon": [0, 0, 0, 0, 0, 0, 0], "Ru from the precursor alone, if its residues can form solids, and its carbon graphite, with no barrier": [0, 0, 0, 0, 0, 2.2, 2.3], "C left in broken ligands by its first dose": [16, 17, 17, 18, 18, 18, 18], "at_325_°C_where_the_cycles_give_no_growth": {"left_on_each_nm2": {"O*": 8.5, "CCHCHC*": 4.0, "C*": 0.32}, "most_limiting_step": "CO* → CO(g), in the dose and purge of HCOOH. Its barrier on the bare face is 1.99 eV. Made ten times faster both ways, it raises the growth a few cycles later from 0.08 to 0.19, the most of 49 tried that pile up no residue. Over the last 20 of 200 more cycles the mean growth is 0.19 with that haste, and 0.08 without."}}, "RPBE": {"outcomes": {"50 to 650 °C": "no growth of Ru"}, "°C": [100, 150, 200, 250, 300, 350, 400], "Ru in a cycle": [0, 0, 0, 0, 0, 0, 0], "Ru from the precursor alone, with no sink for its carbon": [0, 0, 0, 0, 0, 0, 0], "Ru from the precursor alone, if its residues can form solids, and its carbon graphite, with no barrier": [0, 0, 0, 0, 0, 0, 0], "C left in broken ligands by its first dose": [0, 0, 0, 0, 0, 0, 0], "at_400_°C_where_the_cycles_give_no_growth": {"left_on_each_nm2": {"O*": 6.8}, "most_limiting_step": "Ru(CH2CHCH2)2(cod)* → Ru(CH2CHCH2)(CH2CHCH)(cod)* + H*, in the dose and purge of Ru(CH2CHCH2)2(cod). Its barrier on the bare face is 0.24 eV. Made ten times faster both ways, it raises the growth a few cycles later from 0.0002 to 0.0012, the most of 52 tried that pile up no residue. Over the last 20 of 200 more cycles the mean growth is 0.0012 with that haste, and 0.0002 without."}}, "rev-vdW-DF2, if every adsorbate crowds every other": {"50 to 425 °C": "no growth of Ru, with solid C favoured", "450 to 475 °C": "self-limited growth, with solid C favoured", "500 to 650 °C": "no growth of Ru"}}, "one_simulated_cycle": {"about": "Cycle 3 of rev-vdW-DF2's simulation at 400 °C, on each nm². Only the largest amounts are given.", "doses": [{"dose": "Ru(CH2CHCH2)2(cod)", "gases_given_off_less_taken_up": {"H2(g)": 9.4, "Ru(CH2CHCH2)2(cod)(g)": -1.2, "CO(g)": 0.026}, "left_after_its_purge": {"CCHCHC*": 4.4, "O*": 3.4}}, {"dose": "HCOOH", "gases_given_off_less_taken_up": {"HCOOH(g)": -4400000, "H2(g)": 4200000, "CO2(g)": 4200000, "CO(g)": 190000, "H2O(g)": 190000}, "left_after_its_purge": {"O*": 3.5}}]}, "simulated_window_up_to_400_°C": {"rev-vdW-DF2": "400 °C", "r²SCAN+rVV10": "none", "optB88-vdW": "400 °C", "RPBE": "none", "agreement": "The functionals disagree on whether there is one.", "rev-vdW-DF2, if every adsorbate crowds every other": "none", "what the precursor's own deposition leaves of each window if its carbon can also become graphite with no barrier": {"rev-vdW-DF2": "none", "optB88-vdW": "none"}, "caveat": "Within rev-vdW-DF2's window, a long dose of the precursor by itself favours solid C. It might go on decomposing on that solid, which the model can't show, so a real window may end far lower.", "solids_within_a_cycle": "At 400 °C rev-vdW-DF2 favours solid C after Ru(CH2CHCH2)2(cod), by 0.85 eV an atom. The model keeps such atoms on top, for another dose to remove, so a real film may be less pure, or that solid.", "self-limited growth, without the window's other conditions": {"rev-vdW-DF2": "375 to 400 °C", "r²SCAN+rVV10": "375 to 400 °C", "optB88-vdW": "350 to 400 °C", "RPBE": "none"}}}